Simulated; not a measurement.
{"formula": "RbAuI3", "space_group": "C2/m", "property": "the gap and the moments in a hybrid functional", "method": {"name": "a hybrid functional, starting from the crystal as relaxed in r²SCAN+rVV10", "program": "dft", "settings": {"hybrid": "B3LYP"}, "run_in": "B3LYP", "as_run": ["The DFT code calculated the crystal as relaxed in r²SCAN+rVV10, with no atom moved, in B3LYP, which has 20% exact exchange at every range, with parameters fitted to molecules."], "in_general": "Bands and any moments are made self-consistent in the hybrid from the ground state's magnetic order, with atoms held and without spin–orbit coupling. The less a crystal screens, the more exact exchange it needs. In our tests against 125 nonmagnetic solids' measured gaps, HSE06 was mostly nearer where PBE0 gave under 5 eV, which averaged 0.5 too wide. PBE0 was nearer above. Beyond 6.5 eV both fell short. The DFT code gives the levels and the moments, and our own scripts find the band edges among them.", "caveats": ["Spin–orbit coupling, which is left out, may narrow this gap. In our tests on 207 iodides, pooled over methods from PBE and r²SCAN to hybrids and G₀W₀, it took 0.2 eV off the gap in the median, and up to 0.5."]}, "notes": ["The DFT code calculated the crystal as relaxed in r²SCAN+rVV10, with no atom moved, in B3LYP, which has 20% exact exchange at every range, with parameters fitted to molecules."], "structure": {"cell": {"a": 13.411, "b": 7.923, "c": 8.559, "beta": 119.11}, "sites": [["Rb", "4i", 0.2265, 0, 0.7223], ["Au", "2a", 0, 0, 0], ["Au", "2d", 0, 0.5, 0.5], ["I", "4i", 0.2221, 0, 0.1485], ["I", "8j", 0.0355, 0.2625, 0.3094]], "relaxed_in": "r²SCAN+rVV10", "starting_structure": "a measured one from the Crystallography Open Database"}, "values": {"band_gap_by_B3LYP_in_eV": 1.18}, "notes_on_the_results": {"notes": ["Band gap (B3LYP): 1.18 eV, indirect, from a point near k = (0.67, 0, −0.44) to the zone-boundary point k = (0.5, 0.5, 0). The least direct gap is 1.29 eV, at a point near k = (0.01, 0.48, 0). Spin–orbit coupling, which is left out, may narrow this gap. In our tests on 207 iodides, pooled over methods from PBE and r²SCAN to hybrids and G₀W₀, it took 0.2 eV off the gap in the median, and up to 0.5. r²SCAN+rVV10's own gap is 0.58 eV, from a point near k = (0.67, 0, −0.44) to a point near k = (0, 0.5, 0), and its least direct gap is 0.65 eV. Here k is in the reciprocal axes of the conventional cell."]}, "run_times": {"this_calculation": ["B3LYP single point (10 atoms, 48 k-points): 31 s on 32 vCPUs (AMD EPYC).", "B3LYP single point with band energies (10 atoms, 48 k-points, bands at 9 k-points): 50 s on 32 vCPUs (Intel Xeon).", "Together these used 43 vCPU-minutes."]}}